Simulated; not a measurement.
{"formula": "Ag4(SO4)Te", "space_group": "P2_13", "property": "Seebeck coefficient against doping and temperature", "of": {"carriers": "electrons"}, "method": {"name": "Boltzmann equation at a constant relaxation time, on HSE06's bands with spin–orbit coupling, as our own script fitted them to its levels and r²SCAN's", "program": "The DFT code and BoltzTraP2 26.3.1", "known_error": "In our only tests with gaps over 1 eV in r²SCAN, on three oxides and TiCoSb, whose gaps reach 2.2 eV, it fell short of all 14 measured coefficients, typically by a third. Our checks add no k-points between the lines that a note describes, so a value can occasionally be off by several times what they show, above all where many bands cross near an edge, as in a supercell."}, "notes": ["Each mass is that of one parabolic band with as many electrons and the same conductivity or Seebeck coefficient.", "While one sign of carrier conducts, the coefficient depends on how the relaxation time changes with energy, and not on its length. The second set of values has scattering in proportion to the density of states, which in doped crystals missed measurements by more, nearly always falling short, and sometimes had the wrong sign.", "The highest power factor is sought among the dopings of 10¹⁷ to 10²¹ per cm³ that give the coefficient the carriers' own sign, and leave the Fermi level within 0.5 eV of the gap.", "Doping only moves the Fermi level in the static crystal's bands, which is crude at 10²¹ per cm³. Phonon drag and polarons are left out, and whether the crystal can be so doped or so heated isn't calculated.", "The remaining notes are on the crystal's structure and ground state.", "r²SCAN puts Cu's and Ag's filled d levels too high, so such a compound's gap is typically 0.8 to 1.5 eV too narrow, and can close."], "caution": "Some of these results are doubtful; see the notes after them.", "structure": {"cell": {"a": 8.741}, "sites": [["Ag", "4a", -0.0093, -0.0093, -0.0093], ["Ag", "12b", 0.0256, 0.0976, 0.2919], ["Te", "4a", 0.6791, 0.6791, 0.6791], ["S", "4a", 0.3737, 0.3737, 0.3737], ["O", "4a", 0.2769, 0.2769, 0.2769], ["O", "12b", 0.0395, 0.5127, 0.7799]], "relaxed_in": "r²SCAN", "starting_structure": "a calculated one from the Materials Project"}, "values": {"net_doping_per_cm3": [1e+18, 1e+19, 1e+20, 1e+21], "seebeck_coefficient_microvolt_per_K": {"300 K": [-353, -168, -49, null], "600 K": [-445, -252, -94, null], "900 K": [-500, -304, -131, null]}, "seebeck_coefficient_with_scattering_by_density_of_states_microvolt_per_K": {"300 K": [-306, -127, -24, null], "600 K": [-392, -201, -52, null], "900 K": [-443, -248, -79, null]}, "conductivity_over_relaxation_time_1e18_per_ohm_m_s": {"300 K": [0.081, 0.79, 6.9, null], "600 K": [0.075, 0.74, 6.6, null], "900 K": [0.07, 0.7, 6.3, null]}, "undoped_seebeck_coefficient_microvolt_per_K": {"900 K": -891}, "undoped_seebeck_coefficient_with_scattering_by_density_of_states_microvolt_per_K": {"900 K": -926}, "undoped_conductivity_over_relaxation_time_1e18_per_ohm_m_s": {"900 K": 0.00026}, "undoped_carriers_of_each_sign_per_cm3": {"900 K": 3600000000000000.0}, "fermi_level_above_the_conduction_band_bottom_eV": {"300 K": [-0.04, 0.03, 0.21, null], "600 K": [-0.14, -0.01, 0.2, null], "900 K": [-0.26, -0.07, 0.18, null]}, "conductivity_mass_in_electron_masses": {"300 K": [0.35, 0.36, 0.41, null], "600 K": [0.37, 0.38, 0.43, null], "900 K": [0.4, 0.41, 0.45, null]}, "seebeck_mass_in_electron_masses": {"300 K": [0.33, 0.34, 0.35, null], "600 K": [0.34, 0.34, 0.36, null], "900 K": [0.35, 0.35, 0.36, null]}, "highest_power_factor_over_relaxation_time_1e10_W_per_m_K2_s": {"300 K": 2.3, "600 K": 6.3, "900 K": 11}, "doping_at_that_power_factor_per_cm3": {"300 K": 2e+19, "600 K": 5e+19, "900 K": 8e+19}, "seebeck_coefficient_at_that_power_factor_microvolt_per_K": {"300 K": -137, "600 K": -136, "900 K": -144}, "gap_of_these_bands_eV": 1.73}, "ground_state": {"method": "r²SCAN", "program": "dft", "energy_above_hull_meV_per_atom": 0, "magnetic_order": "none"}, "notes_on_the_results": {"notes": ["The bands are r²SCAN's, corrected by a fit to HSE06's own levels at 34 k-points. Near the edges the fit misses a point that is left out of it by about 6 meV, on average.", "The bands have a gap of 1.73 eV, against a gap of 1.22 eV in r²SCAN with spin–orbit coupling.", "Within 0.3 eV of their bottom, the conduction bands have minima at Γ (one valley).", "The sums count the calculated bands' states within 1.2 eV of the band edges, with BoltzTraP2's limit on the Fermi function's argument (fd._FD_XMAX) set to 60. For the second set, our script finds the mean squared velocity at each energy in bins of 0.005 meV, on up to eight randomly shifted k-meshes.", "BoltzTraP2 interpolated the bands from 130 k-points that symmetry leaves distinct, and misses further points near the edges by about 2 meV. The crystal's lattice planes lie up to 8.7 Å apart, so each k-point near a band edge was put on a line of 12 across the zone, at right angles to those planes. As a check, the sums were repeated with lines of half as many, with other random shifts. That changes the given tables of Seebeck coefficients and conductivities by 2% or less, with a coefficient's size taken as at least 86 μV/K and at most 500.", "The undoped values hang on the gap, and the coefficient above all on the assumption that electrons and holes have the same relaxation time. At 900 K they hold only for a perfect crystal, since a real one's defects can outnumber so few carriers. At 300 and 600 K so few carriers cross the gap that they aren't given.", "A null Seebeck coefficient at one doping is where the Fermi level would lie over 0.5 eV beyond the gap, which wasn't calculated.", "The remaining notes are on the crystal's structure and ground state.", "The crystal's relaxation moved far from the starting structure."]}, "run_times": {"this_property": ["r²SCAN+SOC single point with band energies, 6 runs (40 atoms, 3×3×3 k-mesh): from 34 s (bands at 4 k-points) to 2.0 min (bands at 20 k-points) on 16 vCPUs, summing to 6.9 min.", "Gaussian-process model of a hybrid's correction to the bands, 3 runs: 1 to 2 s each on 4 vCPUs (AMD EPYC), summing to 5 s.", "HSE06+SOC single point with band energies, 5 runs (40 atoms, 2×2×2 k-mesh, bands at 6 k-points, light settings): 3.8 to 13 min each on 32 vCPUs, summing to 45 min.", "r²SCAN+SOC single point with band energies, 3 runs (40 atoms, 3×3×3 k-mesh): from 3.1 min to 7.6 min (both of those: bands at 33 k-points) on 16 vCPUs (Intel Xeon), summing to 18 min.", "BoltzTraP2, band interpolation and Boltzmann transport, 2 runs (40 atoms, 38 bands): 18 s (130 irreducible k-points) and 18 s (76 irreducible k-points) on 4 vCPUs (AMD EPYC).", "BoltzTraP2, band interpolation and search for valleys (40 atoms, 38 bands, 36 irreducible k-points): 4 s on 4 vCPUs (AMD EPYC).", "Together these used 30 vCPU-hours."]}}